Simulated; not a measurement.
{"formula": "CaAl4O7", "space_group": "C2/c", "property": "dielectric response", "method": {"name": "r²SCAN perturbation theory, at 0 K", "program": "dft", "known_error": "In our tests against measurements, in r²SCAN, electronic permittivities of main-group and closed-shell compounds were typically 4% too high (65 crystals), and static ones under 20 were 4% off (85, mostly measured at room temperature)."}, "notes": ["The indices and the reflectance, at normal incidence, hold well below the gap and above the vibrations, and the polarisability is by Clausius and Mossotti's relation. A single permittivity is a mean over directions, and the single index and the reflectance follow from the mean electronic permittivity. The principal indices are listed lowest first, and the birefringence is their spread.", "Tensors have x along a and y in the plane of a and b, and a Born tensor is that of the atom at its site's listed position, with a row for each direction of the field. An element's sites are numbered in the structure's order.", "The listed frequencies are harmonic, at Γ and transverse, with each degenerate set given once. Stability away from Γ wasn't calculated.", "The remaining notes are on the crystal's structure and ground state.", "A crystal with this formula and space group has been made, but this one began from another, predicted structure, and needn't have the same arrangement of atoms.", "The gap in r²SCAN is typically 20 to 30% too narrow, by our tests."], "structure": {"cell": {"a": 12.647, "b": 9.104, "c": 5.207, "beta": 98.29}, "sites": [["Ca", "4e", 0, 0.1456, 0.25], ["Al", "8f", 0.1099, 0.4414, 0.5077], ["Al", "8f", 0.1704, 0.0938, 0.7213], ["O", "4e", 0, 0.4954, 0.25], ["O", "8f", 0.1147, 0.041, -0.0057], ["O", "8f", 0.1167, 0.2557, 0.5839], ["O", "8f", 0.1908, 0.4416, 0.2343]], "relaxed_in": "r²SCAN", "starting_structure": "a calculated one from the Open Quantum Materials Database"}, "values": {"static_permittivity": 8.2, "electronic_permittivity": 2.68, "ionic_permittivity": 5.52, "refractive_index": 1.64, "principal_refractive_indices": [1.621, 1.637, 1.652], "birefringence": 0.031, "reflectance_below_the_gap": 0.058, "electronic_polarisability_Å3_per_formula_unit": 12.7, "static_permittivity_tensor": [[10.3, 0, -3.25], [0, 5.49, 0], [-3.25, 0, 8.78]], "electronic_permittivity_tensor": [[2.71, 0, 0.02], [0, 2.63, 0], [0.02, 0, 2.7]], "born_charges_e": [{"site": "Ca", "mean": 2.28, "tensor": [[2.28, 0, 0.16], [0, 2.17, 0], [0.11, 0, 2.37]]}, {"site": "Al1", "mean": 2.75, "tensor": [[2.79, -0.09, -0.14], [-0.08, 2.56, 0.07], [-0.15, 0.11, 2.9]]}, {"site": "Al2", "mean": 2.56, "tensor": [[2.65, -0.06, 0.02], [-0.09, 2.47, -0.22], [0.07, -0.18, 2.56]]}, {"site": "O1", "mean": -1.94, "tensor": [[-2.23, 0, 0.01], [0, -1.35, 0], [0.01, 0, -2.23]]}, {"site": "O2", "mean": -1.83, "tensor": [[-1.76, 0.03, 0.19], [0.04, -1.61, 0.17], [0.2, 0.17, -2.11]]}, {"site": "O3", "mean": -1.83, "tensor": [[-1.44, 0.08, -0.19], [0.11, -2.46, 0.21], [-0.2, 0.16, -1.59]]}, {"site": "O4", "mean": -1.82, "tensor": [[-2.27, 0.25, 0.04], [0.16, -1.37, 0.28], [0.02, 0.28, -1.83]]}], "infrared_active_frequencies_cm-1": [141, 166, 179, 198, 214, 247, 266, 283, 291, 318, 319, 321, 344, 364, 375, 407, 410, 444, 472, 541, 574, 595, 608, 615, 623, 703, 705, 793, 798, 860, 863, 924, 967], "permittivity_that_each_adds": [1.72, 0.25, 0.07, 0.13, 0.16, 0.54, 0.0, 0.15, 0.01, 0.05, 0.06, 0.02, 0.09, 0.39, 0.01, 0.02, 0.31, 0.23, 0.15, 0.15, 0.06, 0.01, 0.02, 0.14, 0.09, 0.23, 0.03, 0.15, 0.0, 0.07, 0.05, 0.12, 0.01], "other_optical_frequencies_cm-1": [137, 143, 160, 176, 178, 213, 230, 235, 256, 260, 283, 298, 317, 330, 348, 367, 382, 419, 425, 449, 493, 508, 542, 565, 574, 607, 636, 657, 685, 722, 798, 829, 849, 873, 923, 967], "highest_polar_longitudinal_frequency_cm-1": 1021}, "measured": ["Measured: refractive index 1.64 (single crystal, approximate, 0.4% Nd).", "Measured: size of the birefringence 0.035 (monoclinic, single crystal, at 589 nm).", "Measured: static permittivity 8.45 (powder, microwave dielectric measurement)."], "ground_state": {"method": "r²SCAN", "program": "dft", "energy_above_hull_meV_per_atom": 52, "magnetic_order": "none"}, "notes_on_the_results": {"notes": ["Of the 5.52 that the ions add to the mean permittivity, 1.72 comes from the vibration at 141 cm⁻¹ (kinetic energy 69% O and 28% Al) and 0.54 from that at 247 cm⁻¹ (47% O, 38% Al and 15% Ca). The polar vibrations' mean frequency, weighted by what each adds and taken over inverse squares, is 209 cm⁻¹.", "The lowest optical vibration's kinetic energy is 62% O, 24% Al and 14% Ca, and the highest one's 79% O and 21% Al.", "The structure's symmetry forbids piezoelectricity.", "The remaining notes are on the crystal's structure and ground state.", "Another structure of this formula, a measured one (COD 3500014) in space group C2/c too but with its atoms arranged differently, lies 49 meV per atom below the crystal."]}, "run_times": {"this_property": ["r²SCAN DFPT Γ-point phonons, permittivity and Born charges with their ground state (24 atoms, 30 k-points, further k-points of its own for the field's response): 30 s on 16 vCPUs (AMD EPYC)."]}}